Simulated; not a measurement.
{"formula": "GdCr4Al8", "space_group": "I4/mmm", "property": "relaxed structure and formation energy", "method": {"name": "r²SCAN", "program": "dft", "known_error": "On magnetic metals in our tests, it missed measured formation enthalpies by 0.08 eV per atom and volumes by 2% on average. Its competing phases and elements may have used one too. Put on one zero, their energies agreed within 0.13 meV per atom in nine of ten, but about one magnetic run in fifty ended in another state."}, "notes": ["A learned potential took the relaxation's first steps, and DFT finished it. No distortion of lower symmetry was looked for, except any that an order of spins or orbitals brings, so the crystal may be unstable against one.", "The hull is built from a list of measured and predicted phases of these elements, in the same method. Most of those were relaxed by a learned potential and then loosely by DFT, which in a few left the potential's cell as it was.", "In our tests the cohesive energies of 22 transition metals missed by 0.4 eV per atom on average, and a compound carries its elements' errors in proportion.", "The states at the Fermi level are averaged over about 0.1 eV.", "A label such as Al1 counts that element's sites, in the structure's order.", "Our list of phases has no other structure of this formula, so none was compared.", "r²SCAN puts the magnetic metals Cr, Fe and Co too low in energy beside many of their compounds, so one that has been made can seem unstable, most of all where that element is among its competing phases. In our tests, the formation energies of CoSb, Co₂P, Zr₂Co, HfCo₂, FeGe, FeSi and Cr₃Si lay about 0.1 to 0.2 eV per atom above measured ones, but those of Pt's alloys with Cr or Fe (CrPt₃, FePt, FePt₃ and Fe₃Pt) lay about as far below.", "r²SCAN can give a metal moments that are too large, or that the real one lacks, and can choose the wrong order."], "caution": "Some of these results are doubtful; see the notes after them.", "values": {"formation_energy_eV_per_atom": -0.298, "energy_above_hull_meV_per_atom": 2, "cohesive_energy_eV_per_atom": 3.89, "band_gap_eV": 0.0, "states_at_fermi_level_per_eV_per_atom": 0.27, "unenhanced_sommerfeld_coefficient_mJ_per_K2_per_mol_of_atoms": 0.65, "density_g_per_cm3": 4.55, "volume_Å3_per_atom": 16.31, "magnetic_order": "antiferromagnetic", "kind_of_order_is_decided_in_this_method": true, "net_moment_μB_per_formula_unit": 0.0, "dimensions_of_bonding": 3, "is_polar": false, "nearest_neighbours_Å": {"Cr–Cr": 2.6, "Cr–Al": 2.61, "Al–Al": 2.73, "Gd–Al": 3.15}, "neighbours": {"Gd": "12 Al (4 at 3.15 and 8 at 3.30 Å) and 8 Cr at 3.45 Å", "Cr": "2 Cr at 2.60 Å, 8 Al (4 at 2.61 and 4 at 2.75 Å) and 2 Gd at 3.45 Å [icosahedron]", "Al1": "9 Al (1 at 2.73, 4 at 2.83 and 4 at 3.23 Å), 4 Cr at 2.75 Å and 1 Gd at 3.15 Å", "Al2": "4 Cr at 2.61 Å, 6 Al (4 at 2.83 and 2 at 2.89 Å) and 2 Gd at 3.30 Å [distorted icosahedron]"}, "lowest_mixture_of_other_formulas": [{"formula": "CrAl", "space_group": "Pm-3m", "share_of_atoms": 0.462, "formation_energy_eV_per_atom": -0.232, "structure_is_by_analogy": true}, {"formula": "CrAl3", "space_group": "I4/mmm", "share_of_atoms": 0.308, "formation_energy_eV_per_atom": -0.201, "structure_is_from": "the Materials Project"}, {"formula": "GdAl2", "space_group": "Fd-3m", "share_of_atoms": 0.231, "formation_energy_eV_per_atom": -0.568, "structure_is_from": "the Materials Project"}], "energy_above_that_mixture_meV_per_atom": 2}, "structure": {"cell": {"a": 9.035, "c": 5.194}, "sites": [["Gd", "2a", 0, 0, 0], ["Cr", "8f", 0.25, 0.25, 0.25], ["Al", "8i", 0.3491, 0, 0], ["Al", "8j", 0.2742, 0.5, 0]], "relaxed_in": "r²SCAN", "before_relaxation": {"source": "a calculated one from the Materials Project", "space_group": "I4/mmm", "cell": {"a": 8.952, "c": 5.044}, "sites": [["Gd", "2a", 0, 0, 0], ["Cr", "8f", 0.25, 0.25, 0.25], ["Al", "8i", 0.3382, 0, 0], ["Al", "8j", 0.2774, 0.5, 0]]}}, "notes_on_the_results": {"notes": ["The formation energy is relative to ferromagnetic hcp Gd, antiferromagnetic bcc Cr and fcc Al.", "The relaxed crystal is itself among the listed phases, one from the Materials Project, and the Materials Project or the COD lists a sample in its space group.", "In its magnetic order, a distortion shifts atoms by up to 0.03 Å, which is averaged out in the structure that is given."]}, "run_times": {"relaxation_and_ground_state": ["r²SCAN single point, 8 runs (13 atoms, spin-polarised): from 8 s (45 k-points) to 24 s (256 k-points, light settings) on 4 vCPUs (AMD EPYC), summing to 2.1 min.", "r²SCAN single point, 19 runs (spin-polarised): from 9 s (13 atoms, 180 k-points, light settings) to 53 s (26 atoms, 250 k-points) on 16 vCPUs, summing to 5.7 min.", "r²SCAN relaxation, 5 runs (spin-polarised): from 14 s (13 atoms, 180 k-points, 5 steps) to 63 s (26 atoms, 100 k-points, 8 steps) on 16 vCPUs (AMD EPYC), summing to 3.1 min.", "r²SCAN single point (13 atoms, 256 k-points, spin-polarised, light settings): 25 s on 16 vCPUs (AMD EPYC).", "r²SCAN single point with band energies (26 atoms, 250 k-points, bands at 77 k-points, spin-polarised): 76 s on 16 vCPUs (AMD EPYC).", "Together these used 2.9 vCPU-hours."]}}